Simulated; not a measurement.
{"formula": "VO(SO4)", "space_group": "Pnma", "property": "shifts of the vibrations at Γ with pressure", "method": {"name": "harmonic modes at Γ, from force constants by displacements in r²SCAN+U, in cells with 2% less and more volume, with the shape and atoms relaxed, in the same magnetic order", "program": "The DFT code, with our own scripts for the modes and their slopes", "known_error": "We haven't tested a magnet's slopes against measurement, but in 14 insulators without moments, half of 62 measured slopes, all under 10 cm⁻¹ per GPa, were met within 0.4."}, "notes": ["A Grüneisen parameter is −d ln ν/d ln V, and a slope is that times the frequency over the bulk modulus, both at zero pressure and 0 K.", "In our tests, two codes' Grüneisen parameters differed by up to 0.15 for lines above 170 cm⁻¹, and mostly by up to 0.4 for those from 90 to 150, and none under 90 was compared. For a line near 90 cm⁻¹ that pressure softens fast, they were −5.9 and −4.4.", "Polar modes are taken at their transverse frequencies.", "The remaining notes are on the crystal's structure and ground state.", "r²SCAN+U can choose the wrong magnetic order, or give one to a crystal that really has none.", "A U can give moments to a compound with one d electron that really has none, as it does the metal SrVO₃, and VO₂, whose ions really pair."], "values": {"highest_mode_slope_cm-1_per_GPa": 2.3, "highest_mode_gruneisen_parameter": 0.1, "least_gruneisen_parameter_of_modes_from_50_cm-1": -4.6, "modes": [{"frequency_cm-1": 58, "symmetry": "B3g", "allowed_in": "Raman", "gruneisen_parameter": -1.5, "slope_cm-1_per_GPa": -1.7, "kinetic_energy_and_motion": "O 95%"}, {"frequency_cm-1": 62, "symmetry": "Au", "allowed_in": "neither Raman nor infrared", "gruneisen_parameter": -4.6, "slope_cm-1_per_GPa": -5.4, "kinetic_energy_and_motion": "O 75%, V 21%"}, {"frequency_cm-1": 87, "symmetry": "B3g", "allowed_in": "Raman", "gruneisen_parameter": -0.4, "slope_cm-1_per_GPa": -0.6, "kinetic_energy_and_motion": "O 81%, S 16%"}, {"frequency_cm-1": 101, "symmetry": "B1g", "allowed_in": "Raman", "gruneisen_parameter": 1.3, "slope_cm-1_per_GPa": 2.5, "kinetic_energy_and_motion": "O 78%, V 22%"}, {"frequency_cm-1": 105, "symmetry": "Ag", "allowed_in": "Raman", "gruneisen_parameter": 0.8, "slope_cm-1_per_GPa": 1.6, "kinetic_energy_and_motion": "V 58%, O 39%"}, {"frequency_cm-1": 133, "symmetry": "B1g", "allowed_in": "Raman", "gruneisen_parameter": 0.1, "slope_cm-1_per_GPa": 0.2, "kinetic_energy_and_motion": "O 71%, V 18%"}, {"frequency_cm-1": 144, "symmetry": "Ag", "allowed_in": "Raman", "gruneisen_parameter": 0.1, "slope_cm-1_per_GPa": 0.4, "kinetic_energy_and_motion": "O 60%, S 32%"}, {"frequency_cm-1": 146, "symmetry": "B2g", "allowed_in": "Raman", "gruneisen_parameter": 0.0, "slope_cm-1_per_GPa": 0.1, "kinetic_energy_and_motion": "O 60%, V 26%"}, {"frequency_cm-1": 157, "symmetry": "B2u", "allowed_in": "infrared", "gruneisen_parameter": 1.9, "slope_cm-1_per_GPa": 5.6, "kinetic_energy_and_motion": "O 95%"}, {"frequency_cm-1": 158, "symmetry": "Au", "allowed_in": "neither Raman nor infrared", "gruneisen_parameter": 0.7, "slope_cm-1_per_GPa": 2.2, "kinetic_energy_and_motion": "O 66%, S 20%"}, {"frequency_cm-1": 158, "symmetry": "B3g", "allowed_in": "Raman", "gruneisen_parameter": 0.1, "slope_cm-1_per_GPa": 0.3, "kinetic_energy_and_motion": "V 47%, O 46%"}, {"frequency_cm-1": 169, "symmetry": "B1u", "allowed_in": "infrared", "gruneisen_parameter": 2.0, "slope_cm-1_per_GPa": 6.3, "kinetic_energy_and_motion": "O 67%, S 23%"}, {"frequency_cm-1": 173, "symmetry": "B3u", "allowed_in": "infrared", "gruneisen_parameter": 0.47, "slope_cm-1_per_GPa": 1.5, "kinetic_energy_and_motion": "V 51%, O 44%"}, {"frequency_cm-1": 176, "symmetry": "B2g", "allowed_in": "Raman", "gruneisen_parameter": 1.49, "slope_cm-1_per_GPa": 5.0, "kinetic_energy_and_motion": "O 65%, S 31%"}, {"frequency_cm-1": 179, "symmetry": "B1g", "allowed_in": "Raman", "gruneisen_parameter": 1.54, "slope_cm-1_per_GPa": 5.2, "kinetic_energy_and_motion": "O 89%"}, {"frequency_cm-1": 199, "symmetry": "B1u", "allowed_in": "infrared", "gruneisen_parameter": 0.77, "slope_cm-1_per_GPa": 2.9, "kinetic_energy_and_motion": "O 78%"}, {"frequency_cm-1": 199, "symmetry": "B2u", "allowed_in": "infrared", "gruneisen_parameter": -1.25, "slope_cm-1_per_GPa": -4.7, "kinetic_energy_and_motion": "O 95%"}, {"frequency_cm-1": 208, "symmetry": "Au", "allowed_in": "neither Raman nor infrared", "gruneisen_parameter": -0.85, "slope_cm-1_per_GPa": -3.3, "kinetic_energy_and_motion": "O 79%, V 21%"}, {"frequency_cm-1": 226, "symmetry": "B3u", "allowed_in": "infrared", "gruneisen_parameter": 0.61, "slope_cm-1_per_GPa": 2.6, "kinetic_energy_and_motion": "O 62%, S 22%, V 16%"}, {"frequency_cm-1": 242, "symmetry": "Ag", "allowed_in": "Raman", "gruneisen_parameter": 0.57, "slope_cm-1_per_GPa": 2.6, "kinetic_energy_and_motion": "O 53%, V 38%"}, {"frequency_cm-1": 245, "symmetry": "B2g", "allowed_in": "Raman", "gruneisen_parameter": 0.1, "slope_cm-1_per_GPa": 0.5, "kinetic_energy_and_motion": "O 91%"}, {"frequency_cm-1": 262, "symmetry": "Ag", "allowed_in": "Raman", "gruneisen_parameter": 0.53, "slope_cm-1_per_GPa": 2.6, "kinetic_energy_and_motion": "O 60%, V 24%, S 16%"}, {"frequency_cm-1": 264, "symmetry": "B3u", "allowed_in": "infrared", "gruneisen_parameter": 0.94, "slope_cm-1_per_GPa": 4.7, "kinetic_energy_and_motion": "O 73%, V 17%"}, {"frequency_cm-1": 273, "symmetry": "B2g", "allowed_in": "Raman", "gruneisen_parameter": 0.37, "slope_cm-1_per_GPa": 1.9, "kinetic_energy_and_motion": "O 62%, V 23%, S 15%"}, {"frequency_cm-1": 277, "symmetry": "Ag", "allowed_in": "Raman", "gruneisen_parameter": 0.59, "slope_cm-1_per_GPa": 3.1, "kinetic_energy_and_motion": "O 86%"}, {"frequency_cm-1": 279, "symmetry": "Au", "allowed_in": "neither Raman nor infrared", "gruneisen_parameter": 0.23, "slope_cm-1_per_GPa": 1.2, "kinetic_energy_and_motion": "O 99%"}, {"frequency_cm-1": 292, "symmetry": "B1u", "allowed_in": "infrared", "gruneisen_parameter": 0.23, "slope_cm-1_per_GPa": 1.3, "kinetic_energy_and_motion": "O 90%"}, {"frequency_cm-1": 293, "symmetry": "B1g", "allowed_in": "Raman", "gruneisen_parameter": -0.05, "slope_cm-1_per_GPa": -0.3, "kinetic_energy_and_motion": "O 72%, V 22%"}, {"frequency_cm-1": 294, "symmetry": "B3u", "allowed_in": "infrared", "gruneisen_parameter": 0.64, "slope_cm-1_per_GPa": 3.6, "kinetic_energy_and_motion": "O 90%"}, {"frequency_cm-1": 296, "symmetry": "B2u", "allowed_in": "infrared", "gruneisen_parameter": 0.05, "slope_cm-1_per_GPa": 0.3, "kinetic_energy_and_motion": "O 81%, V 18%"}, {"frequency_cm-1": 298, "symmetry": "B3g", "allowed_in": "Raman", "gruneisen_parameter": 0.14, "slope_cm-1_per_GPa": 0.8, "kinetic_energy_and_motion": "O 94%"}, {"frequency_cm-1": 315, "symmetry": "B3u", "allowed_in": "infrared", "gruneisen_parameter": 0.48, "slope_cm-1_per_GPa": 2.9, "kinetic_energy_and_motion": "V 57%, O 40%"}, {"frequency_cm-1": 327, "symmetry": "Ag", "allowed_in": "Raman", "gruneisen_parameter": 0.71, "slope_cm-1_per_GPa": 4.4, "kinetic_energy_and_motion": "O 62%, V 34%"}, {"frequency_cm-1": 341, "symmetry": "B2g", "allowed_in": "Raman", "gruneisen_parameter": 1.55, "slope_cm-1_per_GPa": 10.0, "kinetic_energy_and_motion": "V 63%, O 34%"}, {"frequency_cm-1": 362, "symmetry": "B1u", "allowed_in": "infrared", "gruneisen_parameter": 1.51, "slope_cm-1_per_GPa": 10.3, "kinetic_energy_and_motion": "V 51%, O 49%"}, {"frequency_cm-1": 365, "symmetry": "B2u", "allowed_in": "infrared", "gruneisen_parameter": 0.89, "slope_cm-1_per_GPa": 6.2, "kinetic_energy_and_motion": "O 69%, V 30%"}, {"frequency_cm-1": 369, "symmetry": "Au", "allowed_in": "neither Raman nor infrared", "gruneisen_parameter": 1.06, "slope_cm-1_per_GPa": 7.4, "kinetic_energy_and_motion": "O 62%, V 37%"}, {"frequency_cm-1": 371, "symmetry": "B2g", "allowed_in": "Raman", "gruneisen_parameter": 0.4, "slope_cm-1_per_GPa": 2.8, "kinetic_energy_and_motion": "O 57%, V 42%"}, {"frequency_cm-1": 379, "symmetry": "B3g", "allowed_in": "Raman", "gruneisen_parameter": 0.95, "slope_cm-1_per_GPa": 6.8, "kinetic_energy_and_motion": "O 60%, V 37%"}, {"frequency_cm-1": 379, "symmetry": "B1g", "allowed_in": "Raman", "gruneisen_parameter": 0.9, "slope_cm-1_per_GPa": 6.4, "kinetic_energy_and_motion": "O 66%, V 31%"}, {"frequency_cm-1": 383, "symmetry": "B1u", "allowed_in": "infrared", "gruneisen_parameter": 0.41, "slope_cm-1_per_GPa": 3.0, "kinetic_energy_and_motion": "V 68%, O 29%"}, {"frequency_cm-1": 413, "symmetry": "B2u", "allowed_in": "infrared", "gruneisen_parameter": 0.26, "slope_cm-1_per_GPa": 2.0, "kinetic_energy_and_motion": "O 93%"}, {"frequency_cm-1": 415, "symmetry": "B1g", "allowed_in": "Raman", "gruneisen_parameter": 0.18, "slope_cm-1_per_GPa": 1.4, "kinetic_energy_and_motion": "O 99%"}, {"frequency_cm-1": 429, "symmetry": "B3g", "allowed_in": "Raman", "gruneisen_parameter": 0.3, "slope_cm-1_per_GPa": 2.4, "kinetic_energy_and_motion": "O 100%"}, {"frequency_cm-1": 430, "symmetry": "Au", "allowed_in": "neither Raman nor infrared", "gruneisen_parameter": 0.38, "slope_cm-1_per_GPa": 3.1, "kinetic_energy_and_motion": "O 98%"}, {"frequency_cm-1": 488, "symmetry": "Ag", "allowed_in": "Raman", "gruneisen_parameter": 0.2, "slope_cm-1_per_GPa": 1.8, "kinetic_energy_and_motion": "O 99%"}, {"frequency_cm-1": 498, "symmetry": "B2g", "allowed_in": "Raman", "gruneisen_parameter": 0.26, "slope_cm-1_per_GPa": 2.5, "kinetic_energy_and_motion": "O 92%"}, {"frequency_cm-1": 498, "symmetry": "B1u", "allowed_in": "infrared", "gruneisen_parameter": 0.2, "slope_cm-1_per_GPa": 1.9, "kinetic_energy_and_motion": "O 98%"}, {"frequency_cm-1": 506, "symmetry": "B3u", "allowed_in": "infrared", "gruneisen_parameter": 0.21, "slope_cm-1_per_GPa": 2.0, "kinetic_energy_and_motion": "O 98%"}, {"frequency_cm-1": 559, "symmetry": "Au", "allowed_in": "neither Raman nor infrared", "gruneisen_parameter": 0.16, "slope_cm-1_per_GPa": 1.7, "kinetic_energy_and_motion": "O 65%, S 30%"}, {"frequency_cm-1": 569, "symmetry": "B2u", "allowed_in": "infrared", "gruneisen_parameter": 0.24, "slope_cm-1_per_GPa": 2.5, "kinetic_energy_and_motion": "O 63%, S 30%"}, {"frequency_cm-1": 576, "symmetry": "B3g", "allowed_in": "Raman", "gruneisen_parameter": 0.14, "slope_cm-1_per_GPa": 1.6, "kinetic_energy_and_motion": "O 69%, S 27%"}, {"frequency_cm-1": 578, "symmetry": "B1g", "allowed_in": "Raman", "gruneisen_parameter": 0.14, "slope_cm-1_per_GPa": 1.5, "kinetic_energy_and_motion": "O 71%, S 25%"}, {"frequency_cm-1": 639, "symmetry": "B3u", "allowed_in": "infrared", "gruneisen_parameter": 0.16, "slope_cm-1_per_GPa": 1.9, "kinetic_energy_and_motion": "O 67%, S 28%"}, {"frequency_cm-1": 641, "symmetry": "Ag", "allowed_in": "Raman", "gruneisen_parameter": 0.15, "slope_cm-1_per_GPa": 1.8, "kinetic_energy_and_motion": "O 67%, S 27%"}, {"frequency_cm-1": 645, "symmetry": "B1u", "allowed_in": "infrared", "gruneisen_parameter": 0.22, "slope_cm-1_per_GPa": 2.7, "kinetic_energy_and_motion": "O 70%, S 29%"}, {"frequency_cm-1": 648, "symmetry": "Ag", "allowed_in": "Raman", "gruneisen_parameter": 0.22, "slope_cm-1_per_GPa": 2.7, "kinetic_energy_and_motion": "O 75%, S 25%"}, {"frequency_cm-1": 650, "symmetry": "B2g", "allowed_in": "Raman", "gruneisen_parameter": 0.26, "slope_cm-1_per_GPa": 3.2, "kinetic_energy_and_motion": "O 71%, S 28%"}, {"frequency_cm-1": 651, "symmetry": "B1u", "allowed_in": "infrared", "gruneisen_parameter": 0.26, "slope_cm-1_per_GPa": 3.2, "kinetic_energy_and_motion": "O 75%, S 24%"}, {"frequency_cm-1": 654, "symmetry": "B3u", "allowed_in": "infrared", "gruneisen_parameter": 0.2, "slope_cm-1_per_GPa": 2.5, "kinetic_energy_and_motion": "O 74%, S 24%"}, {"frequency_cm-1": 663, "symmetry": "B2g", "allowed_in": "Raman", "gruneisen_parameter": 0.3, "slope_cm-1_per_GPa": 3.7, "kinetic_energy_and_motion": "O 74%, S 22%"}, {"frequency_cm-1": 863, "symmetry": "B3u", "allowed_in": "infrared", "gruneisen_parameter": -0.29, "slope_cm-1_per_GPa": -4.8, "kinetic_energy_and_motion": "O 80%, V 20%"}, {"frequency_cm-1": 864, "symmetry": "Ag", "allowed_in": "Raman", "gruneisen_parameter": -0.3, "slope_cm-1_per_GPa": -5.0, "kinetic_energy_and_motion": "O 80%, V 20%"}, {"frequency_cm-1": 1005, "symmetry": "B1u", "allowed_in": "infrared", "gruneisen_parameter": 0.09, "slope_cm-1_per_GPa": 1.7, "kinetic_energy_and_motion": "O 74%, V 22%"}, {"frequency_cm-1": 1009, "symmetry": "B2g", "allowed_in": "Raman", "gruneisen_parameter": 0.08, "slope_cm-1_per_GPa": 1.5, "kinetic_energy_and_motion": "O 73%, V 21%"}, {"frequency_cm-1": 1052, "symmetry": "B2g", "allowed_in": "Raman", "gruneisen_parameter": 0.2, "slope_cm-1_per_GPa": 4.0, "kinetic_energy_and_motion": "O 97%; stretches S–O"}, {"frequency_cm-1": 1056, "symmetry": "B1u", "allowed_in": "infrared", "gruneisen_parameter": 0.22, "slope_cm-1_per_GPa": 4.3, "kinetic_energy_and_motion": "O 96%; stretches S–O"}, {"frequency_cm-1": 1059, "symmetry": "B3u", "allowed_in": "infrared", "gruneisen_parameter": 0.2, "slope_cm-1_per_GPa": 4.0, "kinetic_energy_and_motion": "O 98%; stretches S–O"}, {"frequency_cm-1": 1064, "symmetry": "Ag", "allowed_in": "Raman", "gruneisen_parameter": 0.23, "slope_cm-1_per_GPa": 4.6, "kinetic_energy_and_motion": "O 95%; stretches S–O"}, {"frequency_cm-1": 1084, "symmetry": "Ag", "allowed_in": "Raman", "gruneisen_parameter": 0.26, "slope_cm-1_per_GPa": 5.3, "kinetic_energy_and_motion": "O 62%, S 38%; stretches S–O"}, {"frequency_cm-1": 1084, "symmetry": "B3u", "allowed_in": "infrared", "gruneisen_parameter": 0.24, "slope_cm-1_per_GPa": 4.9, "kinetic_energy_and_motion": "O 62%, S 38%; stretches S–O"}, {"frequency_cm-1": 1088, "symmetry": "Au", "allowed_in": "neither Raman nor infrared", "gruneisen_parameter": 0.28, "slope_cm-1_per_GPa": 5.7, "kinetic_energy_and_motion": "O 55%, S 44%; stretches S–O"}, {"frequency_cm-1": 1089, "symmetry": "B3g", "allowed_in": "Raman", "gruneisen_parameter": 0.28, "slope_cm-1_per_GPa": 5.7, "kinetic_energy_and_motion": "O 55%, S 44%; stretches S–O"}, {"frequency_cm-1": 1090, "symmetry": "B2u", "allowed_in": "infrared", "gruneisen_parameter": 0.27, "slope_cm-1_per_GPa": 5.5, "kinetic_energy_and_motion": "O 55%, S 45%; stretches S–O"}, {"frequency_cm-1": 1103, "symmetry": "B1g", "allowed_in": "Raman", "gruneisen_parameter": 0.27, "slope_cm-1_per_GPa": 5.7, "kinetic_energy_and_motion": "O 54%, S 45%; stretches S–O"}, {"frequency_cm-1": 1108, "symmetry": "Ag", "allowed_in": "Raman", "gruneisen_parameter": 0.2, "slope_cm-1_per_GPa": 4.3, "kinetic_energy_and_motion": "O 62%, S 38%; stretches S–O"}, {"frequency_cm-1": 1109, "symmetry": "B2g", "allowed_in": "Raman", "gruneisen_parameter": 0.34, "slope_cm-1_per_GPa": 7.2, "kinetic_energy_and_motion": "O 60%, S 39%; stretches S–O"}, {"frequency_cm-1": 1117, "symmetry": "B1u", "allowed_in": "infrared", "gruneisen_parameter": 0.19, "slope_cm-1_per_GPa": 4.1, "kinetic_energy_and_motion": "O 60%, S 40%; stretches S–O"}, {"frequency_cm-1": 1170, "symmetry": "B1u", "allowed_in": "infrared", "gruneisen_parameter": 0.24, "slope_cm-1_per_GPa": 5.3, "kinetic_energy_and_motion": "O 65%, S 34%; stretches S–O"}, {"frequency_cm-1": 1183, "symmetry": "B2g", "allowed_in": "Raman", "gruneisen_parameter": 0.22, "slope_cm-1_per_GPa": 4.9, "kinetic_energy_and_motion": "O 63%, S 35%; stretches S–O"}, {"frequency_cm-1": 1216, "symmetry": "B3u", "allowed_in": "infrared", "gruneisen_parameter": 0.1, "slope_cm-1_per_GPa": 2.3, "kinetic_energy_and_motion": "O 61%, S 39%; stretches S–O"}], "bulk_modulus_GPa": 53, "percent_change_of_axes_for_1_percent_of_volume": {"a": 0.2, "b": 0.11, "c": 0.69}}, "structure": {"cell": {"a": 7.249, "b": 6.299, "c": 7.215}, "sites": [["V", "4c", 0.1624, 0.25, 0.2328], ["S", "4c", 0.3751, 0.25, 0.6283], ["O", "4c", 0.0474, 0.25, 0.9814], ["O", "4c", 0.2113, 0.25, 0.5072], ["O", "4c", 0.3781, 0.25, 0.1785], ["O", "8d", 0.1271, 0.564, 0.2517]], "relaxed_in": "r²SCAN+U (U = 1 eV on V)", "starting_structure": "a measured one from the Crystallography Open Database"}, "ground_state": {"method": "r²SCAN+U", "program": "dft", "energy_above_hull_meV_per_atom": 0, "magnetic_order": "antiferromagnetic"}, "notes_on_the_results": {"notes": ["A separate calculation of its harmonic spectrum, by frozen waves, found no imaginary mode at its own wavevectors."]}, "run_times": {"this_property": ["r²SCAN+U relaxation in a fixed cell, 6 runs (28 atoms, 120 k-points, spin-polarised): from 48 s (2 steps) to 2.4 min (7 steps) on 16 vCPUs (AMD EPYC), summing to 8.7 min.", "r²SCAN+U finite-difference Γ-point phonons with their ground state, 3 runs (28 atoms, 48 k-points, spin-polarised): 7.2 to 23 min each on 16 vCPUs, summing to 38 min.", "Together these used 12 vCPU-hours."]}}